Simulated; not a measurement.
{"formula": "Ag7AuF12", "space_group": "Immm", "property": "plasma frequency and Fermi velocity", "method": {"name": "r²SCAN", "program": "The DFT code and BoltzTraP2 26.3.1", "known_error": "In our tests on 28 metals, its plasma frequencies missed the measured ones by 13% in the median and were mostly too high, most of all in the magnets Fe and FeSn, at 1.7 and 2.6 times the measured."}, "notes": ["BoltzTraP2 interpolated the bands from 298 irreducible k-points. The sums over the Fermi surface are at 300 K, without spin–orbit coupling. The plasma frequency is Drude's, unscreened. All electrons are taken to have one mean free path λ, which isn't calculated. Correlations that make electrons heavier are left out.", "These are the figures of the magnetic order that is given, and can change much with that order.", "The remaining notes are on the crystal's structure and ground state.", "Without a U, r²SCAN can turn an insulating oxide or halide with moments into a metal.", "r²SCAN can give a metal moments that are too large, or that the real one lacks, and can choose the wrong order."], "caution": "The crystal's structure or ground state is in some doubt; see the notes after the results.", "values": {"plasma_frequency_eV": 1.2, "rms_fermi_velocity_1e5_m_per_s": 2.11, "resistivity_times_mean_free_path_1e-16_ohm_m2": 76.4, "lowest_plasma_frequency_eV": 0.66, "highest_plasma_frequency_eV": 1.73, "resistivity_times_mean_free_path_along_best_axis_1e-16_ohm_m2": 39.3, "resistivity_times_mean_free_path_along_worst_axis_1e-16_ohm_m2": 224, "spin_polarisation_of_current_percent": 91}, "structure": {"cell": {"a": 8.261, "b": 8.308, "c": 8.991}, "sites": [["Ag", "2a", 0, 0, 0], ["Ag", "2b", 0, 0.5, 0.5], ["Ag", "2c", 0.5, 0.5, 0], ["Ag", "8k", 0.25, 0.25, 0.25], ["Au", "2d", 0.5, 0, 0.5], ["F", "8l", 0, 0.2374, 0.3406], ["F", "8m", 0.3288, 0, 0.3491], ["F", "8n", 0.1845, 0.1709, 0]], "relaxed_in": "r²SCAN", "starting_structure": "a calculated one from the Alexandria database"}, "ground_state": {"method": "r²SCAN", "program": "dft", "energy_above_hull_meV_per_atom": 60, "magnetic_order": "ferrimagnetic"}, "notes_on_the_results": {"notes": ["The plasma frequency is 1.73 eV along a, 0.96 along c and 0.66 along b, with a root mean square of 1.20.", "The resistivity times λ is 39.3 × 10⁻¹⁶ Ω m² along a, 107 along c and 224 along b, with a harmonic mean of 76.4.", "The mean plasma frequency is 1.18 eV for the spin of the positive moments and 0.25 eV for the spin of the negative moments, which add in squares. In these sums the two spins have 0.15 and 0.04 states per eV and atom, with root-mean-square velocities of 2.32 and 0.97 × 10⁵ m/s. With one relaxation time, the current's spin polarisation is 91%, in favour of the spin of the positive moments.", "The remaining notes are on the crystal's structure and ground state.", "The crystal's relaxation moved far from the starting structure.", "The crystal's relaxation began in space group Im-3 with 20 atoms in the primitive cell, and didn't keep that symmetry."]}, "run_times": {"this_property": ["r²SCAN single point with band energies, 5 runs (20 atoms, 7×7×7 k-mesh, spin-polarised): from 65 s (bands at 51 k-points) to 2.4 min (bands at 320 k-points) on 16 vCPUs (Intel Xeon), summing to 8.6 min.", "BoltzTraP2, band interpolation and Boltzmann transport, 3 runs (20 atoms, 10 bands): from 5 s (51 irreducible k-points) to 6 s (298 irreducible k-points) on 4 vCPUs, summing to 16 s.", "Together these used 2.3 vCPU-hours."]}}